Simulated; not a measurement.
{"material": "amorphous La₂O₃", "defect": "interstitial K", "method": "These results are calculated by density functional theory, in the hybrid HSE06 unless a key names another functional. The film is modelled by 6 periodic cells, with no surface, which were chosen from 9 for a low energy and a wide gap. First the learned potential PET-MAD-S 1.6 quenched them from the melt at about 400 K/ps, with springs to keep hot anions from pairing. r²SCAN then aged each by keeping whichever of over 100 local disturbances lowered it, and r²SCAN+rVV10 relaxed it to zero stress. Plain r²SCAN then relaxed its atoms once more. Each site is a random hollow of a cell. The film only relaxes about the defect, and isn't melted or annealed with it, so an impurity that was there during growth may be bonded otherwise. The search can move the defect by a bond or more, and to another place at each charge. Our plane-wave PAW DFT code relaxed each charge at fixed volume and spin, first in r²SCAN (500 eV) from distorted starts and from the neighbouring charges' structures, and then in HSE06 (450 eV) from the best of those, at Γ. Spin–orbit coupling and zero-point motion are left out. Charged cells have Kumagai and Oba's correction, and vertical levels that of Gake et al., both in our own code, with the film's dielectric constants from perturbation theory in r²SCAN, at Γ in one to three of its cells.", "known_error": "In our tests, mostly on vacancies, H and main-group guests in oxides and nitrides, a site's thermodynamic level in HSE06 moved by 0.05 eV in VASP at the same structures (root mean square), by 0.2 in a cell four times as large, and by 0.2 with 60% more starts, which moved a mean of six sites by 0.1. Most hardly moved, and a few by 1 eV or more. Those starts moved HSE06's vertical levels by 0.4 eV, and formation energies in both HSE06 and r²SCAN by 0.2, apart from two sites in Si₃N₄. Where we compared them, HSE06's gaps of such cells lay from about 1.5 eV under measured ones (SiO₂ and AlN) to about 1 over (Nb₂O₅), so whether a level near an edge is in a real film's gap isn't settled.", "check_against_measurements": "In HSE06, eleven vertical levels in amorphous oxides were 0.9 eV from measured absorption, photoemission and detrapping energies (root mean square), which misses our bar of 0.6, though an absorption also has the attraction that these leave out. The error in a change was 1.2 eV, against 2.1 for predicting none. HSE06's thermodynamic levels in two silicate glasses failed against redox potentials in melts: under 80% of pairs were in order, and changes were worse than predicting none. A melt compensates each charge and these cells don't, and the errors follow the defect's charge, by about 1 eV for each unit.", "definitions": "A level is the Fermi level at which two relaxed charges are equal in energy, whatever barrier lies between them. A vertical level keeps the atoms of its first charge, and has no attraction between electron and hole. Each method's edges are its own highest filled and lowest empty levels of the same cell with nothing added. They can be tail states, and they and the film's own traps can lie on the miscoordinated atoms that a fast quench leaves. U is the level at which a charge gains an electron less that at which it loses one. It is given only at sites where every carrier is on or beside the defect, and the spin on the K changes in both steps with no bond between anions made or broken, so its mean needn't be the difference of the mean levels. A carrier counts as spread if under about half of it lies in a sphere of 15 atoms' volume. So small a cell can't hold a shallow, hydrogen-like state. A state with no unpaired electron is spin-restricted. Each method has its own state of each charge, which is the lowest that it found, except that one with a spread carrier has to be 0.7 eV lower to count, and one with a carrier trapped elsewhere 0.5 eV. Charges that weren't tried can be lower, as the film itself can trap further carriers. A bond is any contact within 0.45 Å of the covalent radii's sum that no third atom bridges at over 80°. Formation energies have the Fermi level at the method's own valence edge, and exchange atoms with bcc K. They leave out what the glass itself gained, where undoing the defect shows a gain. If the K held all the change, its formal valence would be the charge. An atom's spin or share is that in its Voronoi cell.", "charges_tried": ["+1", "0"], "site": "2 of 6", "caution": "Some of these results are doubtful; see the notes after them.", "place_angstrom": [9.39, 2.02, 10.54], "the_host_cells_atoms_by_number_of_bonds_in_r2scan": {"La": {"5": 3, "6": 22, "7": 17}, "O": {"3": 2, "4": 45, "5": 16}}, "structure_before_relaxing_made_from_the_r2scan_host": {"lattice_angstrom": [[12.335, 0.01, 0.877], [-0.002, 11.913, -0.196], [0.878, -0.191, 12.396]], "positions_angstrom": {"La1": [11.72, 5.11, 2.46], "La2": [-0.55, 11.29, 6.89], "La3": [0.9, 1.71, 1.1], "La4": [11.91, 8.24, 10.0], "La5": [2.47, 1.95, 6.88], "La6": [9.35, 4.81, 5.57], "La7": [5.28, 7.83, 4.28], "La8": [2.35, 6.82, 10.93], "La9": [1.89, 8.21, 2.51], "La10": [5.73, 7.85, 12.79], "La11": [8.53, 6.84, 8.87], "La12": [2.26, 8.27, 6.53], "La13": [7.99, 1.18, 5.45], "La14": [11.58, 1.24, 11.37], "La15": [8.39, 9.95, 6.96], "La16": [6.01, 4.24, 5.28], "La17": [12.45, 4.73, 8.74], "La18": [10.78, 10.87, 4.15], "La19": [6.68, 4.96, 1.93], "La20": [8.9, 7.6, 3.57], "La21": [12.09, 2.6, 5.4], "La22": [7.6, 1.67, 12.26], "La23": [9.28, 2.29, 2.24], "La24": [8.81, 10.61, 10.52], "La25": [4.78, 1.64, 3.23], "La26": [5.71, 0.94, 9.25], "La27": [4.99, 11.0, 5.89], "La28": [4.18, 5.23, 8.03], "La29": [11.47, 10.15, 0.89], "La30": [1.86, 11.37, 3.78], "La31": [7.36, 10.86, 2.18], "La32": [6.46, 4.61, 10.71], "La33": [4.02, 11.33, 0.02], "La34": [5.31, 8.68, 8.92], "La35": [8.42, 8.11, 0.33], "La36": [2.36, 10.85, 9.66], "La37": [3.16, 4.82, 1.18], "La38": [2.68, 2.66, 10.33], "La39": [10.42, 4.86, 11.69], "La40": [9.26, 2.66, 8.71], "La41": [11.43, 7.8, 6.16], "La42": [2.6, 4.99, 4.57], "O43": [13.7, 0.99, 9.83], "O44": [10.68, 9.62, 11.58], "O45": [9.04, 0.3, 3.48], "O46": [5.75, 0.48, 1.49], "O47": [4.12, 3.51, 6.28], "O48": [9.9, 0.02, 6.37], "O49": [3.83, 12.54, 10.68], "O50": [4.22, 10.81, 8.15], "O51": [10.41, 9.34, 8.23], "O52": [6.82, 8.51, 2.63], "O53": [7.16, 2.91, 3.63], "O54": [9.44, 6.22, 1.58], "O55": [1.07, 9.84, 7.94], "O56": [4.53, 5.93, 11.65], "O57": [6.68, -0.18, 10.95], "O58": [13.6, 3.72, 6.82], "O59": [6.92, 11.98, 7.09], "O60": [12.28, 0.83, 3.84], "O61": [8.77, 4.7, 9.81], "O62": [4.46, 9.42, 14.0], "O63": [2.85, 0.79, 2.04], "O64": [1.49, 7.08, 4.57], "O65": [8.97, 3.46, 13.06], "O66": [13.6, 8.9, 11.7], "O67": [9.36, 6.72, 6.78], "O68": [0.82, 0.82, 5.74], "O69": [2.44, 3.52, 12.39], "O70": [7.61, 9.08, 9.07], "O71": [3.99, 6.8, 2.36], "O72": [4.2, 6.32, 5.82], "O73": [7.81, 3.28, 6.62], "O74": [9.55, 9.46, 2.18], "O75": [2.21, 4.11, 8.59], "O76": [9.97, 7.04, 10.69], "O77": [10.15, 0.45, 9.63], "O78": [0.04, 12.14, -0.8], "O79": [4.74, 3.26, 9.47], "O80": [6.17, 6.3, 8.95], "O81": [8.75, 0.69, 0.34], "O82": [6.63, 6.41, 0.06], "O83": [4.5, 4.07, 3.35], "O84": [7.11, 6.02, 4.21], "O85": [11.06, 3.02, 0.91], "O86": [7.36, 2.37, 10.06], "O87": [0.24, 6.95, 7.19], "O88": [5.2, 3.7, 0.49], "O89": [6.73, 9.67, 0.01], "O90": [1.15, 6.62, 0.94], "O91": [3.41, 9.48, 4.81], "O92": [10.41, 3.51, 3.92], "O93": [3.61, 9.33, -1.38], "O94": [6.29, -0.03, 4.3], "O95": [11.18, 3.22, 10.17], "O96": [3.25, 7.37, 8.6], "O97": [12.62, 5.98, 11.01], "O98": [12.51, -1.95, 6.03], "O99": [9.59, 9.13, 5.15], "O100": [1.11, 3.88, 2.87], "O101": [6.24, 9.04, 6.2], "O102": [10.73, 3.74, 7.1], "O103": [12.7, 9.93, 2.89], "O104": [10.87, 6.38, 4.28], "O105": [3.54, 0.73, 5.07], "K106": [9.39, 2.02, 10.54]}}, "gap_in_hse06_ev": 4.82, "gap_in_r2scan_ev": 3.8, "levels": [{"charges": "+1/0", "above_valence_edge_in_hse06_ev": 4.03, "below_conduction_edge_in_hse06_ev": 0.8, "above_valence_edge_in_r2scan_ev": 3.22, "notes_on_hse06": ["Here a carrier lies mainly on the film's atoms beyond the defect's first neighbours at charge 0, in a trap that the film has anyway or that the defect made."]}], "states_in_hse06": [{"charge": "+1", "unpaired_electrons": 0, "lowest_of_the_charges_tried_at_fermi_levels": "below 4.03 eV", "correction_included_in_hse06_ev": 0.19, "bonds_of_the_added_K": "O at 2.60, O at 2.69, O at 2.71, O at 2.78, O at 2.91, O at 3.09 Å", "unpaired_electrons_tried_in_either_method": [0], "starts": {"HSE06": 2, "r²SCAN": 10}, "largest_force_ev_per_angstrom": 0.013, "relaxed_positions_of_atoms_that_moved_over_0.15_angstrom": {"La1": [12.08, 5.78, 3.01], "La2": [-0.72, 11.31, 6.82], "La3": [1.01, 2.1, 0.93], "La4": [12.57, 8.37, 10.13], "La5": [2.34, 1.64, 6.66], "La6": [9.02, 4.73, 5.83], "La7": [5.3, 7.58, 4.87], "La8": [3.22, 7.95, 11.57], "La9": [2.31, 8.29, 2.69], "La10": [6.52, 7.73, 13.43], "La11": [9.3, 7.12, 9.21], "La12": [1.98, 8.78, 6.28], "La13": [7.94, 1.33, 5.44], "La14": [11.69, 1.43, 11.17], "La16": [5.53, 4.09, 6.52], "La17": [12.07, 4.66, 8.32], "La18": [10.6, 10.7, 4.15], "La19": [6.38, 4.64, 2.73], "La20": [8.58, 7.57, 3.59], "La21": [11.8, 2.5, 5.29], "La22": [7.52, 1.85, 12.47], "La23": [9.68, 2.11, 2.22], "La24": [8.94, 10.72, 10.85], "La25": [4.6, 1.66, 3.51], "La26": [5.89, 0.93, 9.21], "La28": [3.0, 6.05, 8.2], "La29": [11.68, 10.62, 0.95], "La30": [1.53, 11.51, 3.41], "La31": [7.28, 10.9, 2.31], "La32": [6.21, 4.7, 10.25], "La34": [5.58, 8.47, 8.88], "La35": [9.29, 8.0, 0.41], "La36": [2.59, 11.07, 9.47], "La37": [3.4, 5.04, 0.86], "La38": [2.87, 2.62, 9.93], "La39": [12.71, 5.0, 11.83], "La40": [9.17, 2.76, 8.94], "La42": [2.52, 4.76, 4.42], "O43": [13.6, 1.18, 9.71], "O44": [11.01, 9.59, 11.56], "O47": [3.79, 3.04, 5.58], "O48": [9.8, -0.19, 6.29], "O49": [4.05, 12.72, 10.66], "O50": [3.95, 12.02, 7.69], "O51": [10.55, 9.08, 8.1], "O52": [6.58, 8.84, 3.24], "O53": [6.42, 3.05, 4.51], "O54": [10.8, 6.38, 1.18], "O55": [1.01, 10.17, 7.89], "O56": [5.19, 6.54, 11.7], "O57": [6.87, -0.12, 11.11], "O58": [13.37, 3.66, 6.68], "O60": [11.96, 0.83, 3.37], "O61": [8.32, 5.16, 9.74], "O62": [4.54, 9.11, 13.38], "O63": [2.7, 0.76, 1.93], "O64": [0.99, 6.8, 3.98], "O65": [8.71, 3.07, 14.09], "O66": [13.86, 9.46, 11.8], "O67": [10.19, 6.1, 7.4], "O68": [0.54, 0.74, 5.47], "O69": [2.64, 3.76, 11.91], "O70": [7.88, 9.03, 9.24], "O71": [4.34, 6.73, 2.69], "O72": [3.9, 5.95, 5.9], "O73": [7.65, 3.18, 7.12], "O74": [9.66, 9.41, 2.3], "O75": [1.61, 4.27, 8.88], "O76": [10.99, 6.67, 10.76], "O78": [0.19, 12.48, -0.93], "O79": [4.75, 3.21, 8.74], "O80": [5.35, 6.19, 8.58], "O81": [8.84, 0.84, 0.21], "O82": [7.57, 6.62, 1.55], "O83": [4.04, 3.86, 2.77], "O84": [7.12, 5.98, 4.75], "O85": [11.25, 3.13, 0.72], "O86": [7.28, 2.53, 10.23], "O87": [0.82, 6.92, 7.19], "O88": [5.47, 4.17, 0.22], "O89": [7.28, 9.48, 0.25], "O90": [1.67, 6.75, 1.07], "O91": [3.54, 9.19, 4.64], "O92": [9.65, 3.02, 4.41], "O93": [3.54, 9.95, -1.92], "O94": [6.23, 0.07, 4.43], "O95": [11.09, 3.52, 10.24], "O96": [3.35, 8.41, 8.09], "O97": [14.11, 6.73, 11.06], "O99": [9.46, 8.94, 5.27], "O100": [0.76, 3.76, 2.74], "O101": [6.21, 9.01, 6.63], "O102": [10.56, 3.31, 7.13], "O103": [12.89, 9.87, 2.79], "O104": [10.34, 6.24, 4.49], "O105": [3.29, 0.31, 4.93], "K106": [9.42, 4.65, 12.15]}}, {"charge": "0", "unpaired_electrons": 1, "carriers": "some trapped elsewhere in the film", "lowest_of_the_charges_tried_at_fermi_levels": "above 4.03 eV", "bonds_of_the_added_K": "O at 2.62, O at 2.77, O at 2.80, O at 2.85, O at 2.92, O at 3.07, O at 3.14 Å", "atoms_with_most_spin": [{"atom": "La11", "spin": 0.19, "from_the_added_atom_angstrom": 3.8, "bonds": "O at 2.27, O at 2.31, O at 2.35, O at 2.43, O at 2.62 Å"}, {"atom": "La35", "spin": 0.16, "from_the_added_atom_angstrom": 3.2, "bonds": "O at 2.32, O at 2.34, O at 2.46, O at 2.50, O at 2.52, O at 2.62 Å"}, {"atom": "La10", "spin": 0.13, "from_the_added_atom_angstrom": 4.3, "bonds": "O at 2.38, O at 2.40, O at 2.42, O at 2.47, O at 2.51, O at 2.71 Å"}], "unpaired_electrons_tried_in_either_method": [1], "starts": {"HSE06": 3, "r²SCAN": 19}, "largest_force_ev_per_angstrom": 0.012, "relaxed_positions_of_atoms_that_moved_over_0.15_angstrom": {"La1": [12.09, 5.78, 3.0], "La2": [-0.7, 11.29, 6.83], "La3": [1.02, 2.07, 0.93], "La4": [12.56, 8.35, 10.1], "La5": [2.34, 1.66, 6.68], "La6": [9.05, 4.75, 5.88], "La7": [5.33, 7.6, 4.87], "La8": [3.2, 7.96, 11.58], "La9": [2.39, 8.28, 2.67], "La10": [6.58, 7.67, 13.31], "La11": [9.28, 7.1, 9.23], "La12": [2.02, 8.77, 6.27], "La13": [7.94, 1.35, 5.44], "La14": [11.7, 1.42, 11.19], "La16": [5.57, 4.11, 6.52], "La17": [12.08, 4.68, 8.34], "La18": [10.6, 10.71, 4.15], "La19": [6.4, 4.66, 2.74], "La20": [8.61, 7.58, 3.6], "La21": [11.8, 2.51, 5.29], "La22": [7.53, 1.86, 12.49], "La23": [9.69, 2.13, 2.23], "La24": [8.94, 10.71, 10.87], "La25": [4.6, 1.66, 3.53], "La26": [5.91, 0.96, 9.22], "La28": [3.05, 6.05, 8.21], "La29": [11.67, 10.57, 0.95], "La30": [1.54, 11.49, 3.43], "La31": [7.27, 10.88, 2.34], "La32": [6.32, 4.77, 10.24], "La34": [5.62, 8.47, 8.9], "La35": [9.26, 7.94, 0.36], "La36": [2.6, 11.08, 9.49], "La37": [3.41, 5.03, 0.84], "La38": [2.92, 2.64, 9.93], "La39": [12.72, 4.98, 11.82], "La40": [9.18, 2.73, 8.91], "La42": [2.54, 4.77, 4.42], "O43": [13.63, 1.19, 9.74], "O44": [11.0, 9.54, 11.56], "O46": [5.69, 0.57, 1.62], "O47": [3.8, 3.06, 5.61], "O48": [9.83, -0.17, 6.29], "O49": [4.06, 12.73, 10.7], "O50": [3.97, 12.07, 7.72], "O51": [10.61, 9.07, 8.12], "O52": [6.61, 8.84, 3.27], "O53": [6.41, 3.04, 4.5], "O54": [10.82, 6.37, 1.16], "O55": [1.06, 10.17, 7.88], "O56": [5.09, 6.51, 11.65], "O57": [6.88, -0.1, 11.12], "O58": [13.38, 3.67, 6.68], "O60": [11.98, 0.82, 3.4], "O61": [8.41, 5.01, 9.43], "O62": [4.61, 9.08, 13.36], "O63": [2.71, 0.74, 1.94], "O64": [1.03, 6.81, 3.97], "O65": [8.74, 3.09, 14.09], "O66": [13.85, 9.46, 11.77], "O67": [10.28, 6.12, 7.39], "O68": [0.55, 0.75, 5.49], "O69": [2.63, 3.74, 11.91], "O70": [7.91, 9.11, 9.2], "O71": [4.38, 6.72, 2.66], "O72": [3.91, 5.97, 5.89], "O73": [7.65, 3.13, 7.08], "O74": [9.66, 9.39, 2.31], "O75": [1.65, 4.26, 8.86], "O76": [11.05, 6.61, 10.7], "O78": [0.17, 12.44, -0.9], "O79": [4.8, 3.26, 8.77], "O80": [5.42, 6.2, 8.54], "O81": [8.85, 0.87, 0.21], "O82": [7.6, 6.59, 1.66], "O83": [4.03, 3.85, 2.77], "O84": [7.13, 5.96, 4.8], "O85": [11.27, 3.12, 0.73], "O86": [7.31, 2.55, 10.26], "O87": [0.89, 6.92, 7.18], "O88": [5.53, 4.24, 0.23], "O89": [7.23, 9.59, 0.32], "O90": [1.68, 6.73, 1.07], "O91": [3.57, 9.21, 4.63], "O92": [9.66, 3.04, 4.42], "O93": [3.55, 9.95, -1.91], "O94": [6.22, 0.07, 4.46], "O95": [11.12, 3.49, 10.25], "O96": [3.41, 8.42, 8.07], "O97": [14.12, 6.73, 11.04], "O99": [9.5, 8.95, 5.28], "O100": [0.75, 3.76, 2.74], "O101": [6.23, 9.03, 6.63], "O102": [10.58, 3.32, 7.13], "O103": [12.94, 9.85, 2.76], "O104": [10.37, 6.25, 4.49], "O105": [3.29, 0.32, 4.96], "K106": [9.37, 4.67, 12.09]}}], "notes_on_the_results": {"caution": ["This cell began to crystallise in the search, at one charge or more, by the strength of its Bragg reflections. So its levels and bonds needn't be an amorphous film's, and its searched states are given no formation energy."]}}